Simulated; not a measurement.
{"material": "amorphous SiO₂/largely crystalline HfO₂ with an oxide layer of 50% Ta and 50% Zr, at 10.9×10¹⁴ cations/cm²", "family": "thinner and thicker dipole layers between amorphous silica and largely crystalline hafnia", "design": {"dopant": "Ta", "codopant": "Zr", "share": 50, "cations": 12}, "added_cations_1e14_per_cm2": {"Ta": 5.44, "Zr": 5.44}, "method": "Learned potentials made this structure. NEP89 quenched the two films, and PET-MAD relaxed them, and then, with every mass set to 25 u, melted the middle of the stack at 5000 K, held it at 3200 K for 4.5 ps, cooled it to 1400 K in 9 ps and then to 100 K, and relaxed it. r²SCAN at 500 eV (PAW, Γ point, dipole correction) then relaxed it for up to 12 steps, towards 0.12 eV/Å. Atoms tagged 0 stayed where the potentials put them, and those tagged 2 moved as one body. The undoped stacks' and crystalline oxides' values were calculated beforehand in the DFT code, with the same PAW files. A threshold shift is the vacuum step of a blank, which is the same stack with a layer of HfO₂, less this stack's. The blank's layer has as many cations as this one. What HSE06 adds to the blank is taken from a blank with eight. No cell was tested for whether bonds still join the silica to the hafnia.", "check_against_measurements": "At this dose the method failed its check. With La, Al and Y, mean shifts from the blank were 0.37 V off, where predicting no shift gives 0.29, though the three came out in the measured order. From the stack with no layer, which wasn't the check's zero, they were 0.20 V off. The measured values were interpolated or scaled from other doses, and the other elements and quantities are unchecked at this one. Measured with Ta alone, in other stacks: about +0.1 V from a cap of unknown dose (Sato et al., VLSI Symposium 2008). No measured shift was compared for Zr.", "limits": "There is no silicon channel, gate metal or fixed charge, and the layer was put at the interface by hand. The potentials have no explicit long-range electrostatics. PET-MAD's energies favour large dipoles more than r²SCAN's do, so it probably exaggerates differences between layers. The slab's free faces can set its gap. The melt's height is fixed by an assumed volume for each oxide, which the added thickness mostly repeats.", "note": "This is one small glass. Its step scatters from glass to glass by 0.6 to 1.2 V, depending on the layer, so only the mean of many is a prediction. A state's shares are as the DFT code divides it among the atoms, and another division would give other shares.", "zero_of_the_shifts": "The blank only adds HfO₂ to HfO₂, which should shift nothing, yet its vacuum step lies 0.41 ± 0.05 V from that of the stack with no layer, for an unknown cause. So the zero of these shifts is unsure by about that much, and those from the blank were mostly more negative than the measured ones. This layer's mean shift is negative from the blank and positive from the stack with no layer, so the calculation doesn't show which way it moves a threshold.", "threshold_shift_of_all_cells_V": {"mean": -0.177, "standard_error": 0.065, "cells": 128, "mean_from_the_stack_with_no_layer": 0.232}, "r2SCAN": {"vacuum_step_hafnia_less_silica_eV": -0.639, "slab_gap_eV": 3.482, "highest_filled_state_shares": {"O": 0.95, "Si": 0.0, "Hf": 0.05, "Zr": 0.0, "Ta": 0.0}, "lowest_empty_state_shares": {"O": 0.39, "Si": 0.01, "Hf": 0.04, "Zr": 0.02, "Ta": 0.53}, "threshold_shift_V": -0.373, "largest_force_left_eV_per_angstrom": 0.118, "dopants": {"Ta": {"effective_coordination_number": 4.84, "oxygen_bond_angstrom": 1.926, "share_of_its_oxygens_on_Si": 0.42, "share_of_its_oxygens_on_Hf": 0.31}, "Zr": {"effective_coordination_number": 5.54, "oxygen_bond_angstrom": 2.079, "share_of_its_oxygens_on_Si": 0.21, "share_of_its_oxygens_on_Hf": 0.54}}, "Si_O_Si_bridges": 40, "oxygens_on_one_Si": 16, "O_O_bonds": 0}, "structure_from_the_learned_potentials": {"cell_angstrom": [10.5, 10.5, 31.0], "elements": "O O Si O O O O O O Si Si O Si Si Si O O O Si O O O Si O O O Si Si O O Si O O O Si O Si O O Si O O O O O Si O Si O Si Si O O Si Si Si O O O O O Si O O O O Si Si O O O O Hf O O Hf Hf O O Hf O O O Hf O O O O O O O O O Hf O O O Hf Hf O O Hf O Hf O O Hf O Hf O Hf O O O Hf O Hf Hf O O O O O Hf Hf O Hf Hf Hf Hf O O O O O O Hf O O O O Hf O O O O Zr O O Zr O O O Ta O O O O O Zr Ta O O O O Ta O O O O O O O Zr Zr O Ta O Zr O O Ta Ta", "tags": "011110111000001011111011111000010110111000100010011000110110111011010101211221211111222112112222112221111222212121111222221121121111112211222222111111111111111111111111111111111111111", "positions_angstrom": [[4.499, 5.243, 8.058], [2.027, 2.641, 9.657], [5.307, 1.435, 13.986], [5.722, 7.711, 18.473], [2.382, 9.657, 11.959], [5.368, 9.921, 7.888], [5.705, 8.658, 14.912], [4.143, 3.896, 10.399], [7.991, 2.392, 11.251], [0.792, 3.009, 8.709], [7.914, 2.068, 6.434], [8.447, 5.785, 8.568], [2.76, 0.124, 5.694], [0.438, 2.083, 5.924], [7.634, 6.118, 9.916], [2.792, 8.955, 5.28], [2.482, 2.995, 12.27], [8.798, 6.067, 11.032], [9.594, 2.253, 11.099], [6.436, 5.01, 9.97], [0.888, 6.859, 11.805], [0.823, 3.657, 5.539], [5.503, 7.694, 11.009], [6.117, 1.13, 9.872], [9.428, 8.531, 11.8], [7.47, 10.318, 11.664], [3.124, 2.701, 10.82], [3.788, 9.513, 8.082], [1.086, 4.467, 7.99], [6.609, 2.054, 5.429], [2.963, 7.455, 6.111], [4.428, 6.618, 10.375], [4.731, 3.863, 5.804], [5.787, 1.707, 12.456], [4.833, 5.171, 9.668], [4.02, 1.155, 5.275], [6.266, 7.383, 14.022], [9.541, 6.306, 13.498], [4.929, 9.2, 11.251], [8.201, 5.135, 7.111], [9.337, 1.757, 5.681], [6.716, 5.608, 6.542], [0.956, 1.318, 13.818], [8.079, 3.522, 7.138], [2.84, 0.066, 7.313], [6.01, 0.874, 8.304], [5.88, 7.198, 12.49], [5.057, 2.26, 5.962], [9.622, 5.495, 6.34], [9.002, 10.059, 12.118], [6.822, 1.274, 11.316], [3.342, 8.028, 7.588], [1.396, 0.926, 5.234], [5.08, 5.308, 6.529], [3.593, 10.104, 10.974], [7.664, 0.128, 18.256], [7.493, 1.018, 7.625], [6.666, 0.828, 14.74], [1.31, 3.863, 14.418], [1.676, 6.366, 6.128], [3.199, 7.73, 13.945], [1.162, 2.825, 13.202], [9.92, 0.643, 11.296], [4.261, 6.503, 5.731], [3.166, 9.571, 9.544], [7.973, 6.752, 16.36], [0.707, 5.04, 6.478], [9.733, 6.915, 12.028], [0.707, 1.94, 7.506], [9.976, 2.866, 9.645], [5.08, 1.998, 7.575], [9.08, 10.138, 18.736], [9.096, 4.701, 24.227], [3.856, 10.262, 20.1], [5.713, 10.154, 22.015], [3.845, 2.114, 25.333], [7.345, 2.115, 25.335], [4.252, 5.222, 19.9], [5.594, 6.063, 25.708], [2.214, 8.992, 20.57], [2.157, 5.035, 22.107], [5.519, 7.504, 21.726], [7.461, 8.11, 20.214], [5.475, 8.882, 20.212], [0.341, 8.838, 23.951], [9.097, 3.259, 25.757], [3.844, 8.837, 23.948], [3.813, 5.087, 16.207], [5.001, 2.957, 14.56], [3.849, 6.115, 23.749], [1.934, 0.86, 18.57], [3.677, 7.685, 19.893], [7.339, 8.836, 23.95], [9.089, 9.95, 24.234], [7.343, 6.117, 23.749], [9.09, 0.815, 25.707], [8.926, 2.302, 21.73], [4.098, 6.417, 18.084], [5.592, 9.953, 24.237], [7.349, 3.587, 23.941], [2.094, 3.256, 25.751], [0.232, 1.224, 21.579], [8.896, 10.234, 21.915], [5.522, 3.798, 20.535], [9.025, 4.987, 22.121], [0.345, 6.117, 23.748], [5.597, 4.703, 24.226], [5.593, 0.818, 25.714], [0.341, 7.36, 25.337], [0.516, 10.103, 20.426], [3.843, 7.361, 25.337], [9.324, 7.464, 21.798], [9.089, 8.505, 25.762], [5.5, 4.969, 22.163], [0.542, 6.254, 21.689], [1.83, 9.995, 15.749], [7.43, 6.641, 21.754], [0.343, 2.114, 25.331], [2.092, 6.061, 25.704], [3.847, 3.585, 23.939], [2.093, 0.814, 25.704], [0.341, 0.866, 23.748], [0.771, 7.539, 19.916], [7.236, 1.003, 21.593], [7.339, 7.361, 25.338], [0.106, 4.981, 20.13], [8.924, 3.872, 20.418], [2.092, 9.948, 24.232], [3.8, 1.574, 18.086], [3.8, 6.277, 21.62], [9.287, 7.372, 18.522], [1.969, 2.124, 21.609], [7.162, 2.846, 19.741], [2.453, 2.742, 17.062], [3.85, 0.866, 23.75], [2.092, 8.504, 25.76], [3.736, 1.203, 21.622], [2.322, 10.175, 22.181], [7.34, 0.867, 23.751], [0.345, 3.586, 23.937], [5.59, 8.508, 25.766], [2.096, 4.7, 24.226], [9.093, 6.063, 25.706], [5.595, 3.261, 25.752], [2.17, 7.559, 21.992], [7.071, 9.728, 17.027], [1.842, 4.583, 16.186], [2.181, 5.734, 18.107], [8.558, 4.592, 18.302], [9.478, 8.762, 20.16], [4.139, 0.39, 14.18], [0.449, 6.198, 16.206], [7.93, 1.576, 17.539], [7.252, 3.298, 17.66], [5.958, 5.236, 17.564], [6.676, 0.149, 19.577], [9.323, 9.294, 15.854], [6.842, 7.56, 10.07], [10.356, 1.266, 16.442], [9.511, 7.213, 15.262], [5.507, 4.404, 15.655], [7.774, 8.072, 14.065], [3.729, 1.198, 10.942], [7.351, 3.781, 15.851], [10.369, 3.088, 12.247], [0.253, 0.044, 15.039], [5.609, 2.262, 21.909], [5.961, 5.925, 14.64], [4.432, 0.047, 17.088], [10.265, 2.308, 19.604], [3.529, 7.804, 16.837], [5.377, 2.853, 17.358], [0.494, 8.64, 14.073], [3.774, 9.352, 15.672], [7.408, 6.634, 18.29], [4.151, 2.418, 19.887], [7.49, 9.71, 15.187], [9.025, 10.446, 13.726], [0.236, 5.953, 18.368], [0.363, 3.941, 17.488], [7.237, 5.374, 20.221], [0.686, 2.076, 17.938], [1.816, 8.142, 12.887]]}, "structure_after_r2SCAN": {"cell_angstrom": [10.5, 10.5, 31.0], "elements": "O O Si O O O O O O Si Si O Si Si Si O O O Si O O O Si O O O Si Si O O Si O O O Si O Si O O Si O O O O O Si O Si O Si Si O O Si Si Si O O O O O Si O O O O Si Si O O O O Hf O O Hf Hf O O Hf O O O Hf O O O O O O O O O Hf O O O Hf Hf O O Hf O Hf O O Hf O Hf O Hf O O O Hf O Hf Hf O O O O O Hf Hf O Hf Hf Hf Hf O O O O O O Hf O O O O Hf O O O O Zr O O Zr O O O Ta O O O O O Zr Ta O O O O Ta O O O O O O O Zr Zr O Ta O Zr O O Ta Ta", "tags": "011110111000001011111011111000010110111000100010011000110110111011010101211221211111222112112222112221111222212121111222221121121111112211222222111111111111111111111111111111111111111", "positions_angstrom": [[4.499, 5.243, 8.058], [2.048, 2.646, 9.635], [5.417, 1.409, 14.012], [5.899, 7.678, 18.555], [2.448, 9.654, 11.985], [5.368, 9.921, 7.888], [5.821, 8.646, 14.936], [4.159, 3.905, 10.397], [8.034, 2.369, 11.271], [0.792, 3.009, 8.709], [7.914, 2.068, 6.434], [8.447, 5.785, 8.568], [2.76, 0.124, 5.694], [0.438, 2.083, 5.924], [7.666, 6.117, 9.934], [2.792, 8.955, 5.28], [2.506, 2.992, 12.262], [8.836, 6.072, 11.05], [9.642, 2.249, 11.139], [6.458, 5.014, 9.977], [0.958, 6.828, 11.784], [0.823, 3.657, 5.539], [5.548, 7.7, 11.027], [6.154, 1.107, 9.876], [9.52, 8.523, 11.821], [7.547, 10.295, 11.676], [3.138, 2.706, 10.807], [3.788, 9.513, 8.082], [1.086, 4.467, 7.99], [6.609, 2.054, 5.429], [2.963, 7.455, 6.111], [4.468, 6.624, 10.395], [4.731, 3.863, 5.804], [5.831, 1.653, 12.459], [4.854, 5.179, 9.673], [4.02, 1.155, 5.275], [6.374, 7.372, 14.042], [9.658, 6.284, 13.516], [4.973, 9.209, 11.237], [8.201, 5.135, 7.111], [9.337, 1.757, 5.681], [6.716, 5.608, 6.542], [1.049, 1.311, 13.862], [8.079, 3.522, 7.138], [2.84, 0.066, 7.313], [6.01, 0.874, 8.304], [5.945, 7.226, 12.513], [5.057, 2.26, 5.962], [9.622, 5.495, 6.34], [9.084, 10.05, 12.141], [6.875, 1.239, 11.319], [3.342, 8.028, 7.588], [1.396, 0.926, 5.234], [5.08, 5.308, 6.529], [3.63, 10.11, 10.976], [7.808, 0.097, 18.306], [7.493, 1.018, 7.625], [6.782, 0.799, 14.745], [1.413, 3.854, 14.458], [1.676, 6.366, 6.128], [3.272, 7.697, 13.936], [1.22, 2.822, 13.24], [9.99, 0.644, 11.317], [4.261, 6.503, 5.731], [3.185, 9.568, 9.55], [8.124, 6.779, 16.427], [0.707, 5.04, 6.478], [9.814, 6.901, 12.039], [0.707, 1.94, 7.506], [10.006, 2.871, 9.68], [5.08, 1.998, 7.575], [9.218, 10.084, 18.791], [9.282, 4.655, 24.302], [4.033, 10.206, 20.188], [5.906, 10.097, 22.092], [4.03, 2.068, 25.407], [7.53, 2.069, 25.409], [4.439, 5.174, 19.954], [5.779, 6.017, 25.782], [2.392, 8.942, 20.646], [2.343, 4.99, 22.17], [5.699, 7.449, 21.798], [7.642, 8.083, 20.306], [5.653, 8.833, 20.297], [0.526, 8.791, 24.026], [9.283, 3.213, 25.831], [4.03, 8.791, 24.023], [3.982, 5.051, 16.248], [5.16, 2.935, 14.592], [4.034, 6.069, 23.824], [2.115, 0.857, 18.625], [3.85, 7.629, 19.962], [7.524, 8.79, 24.024], [9.275, 9.903, 24.309], [7.528, 6.071, 23.824], [9.276, 0.769, 25.782], [9.107, 2.253, 21.773], [4.287, 6.381, 18.147], [5.778, 9.907, 24.312], [7.535, 3.54, 24.016], [2.279, 3.21, 25.825], [0.421, 1.167, 21.652], [9.094, 10.185, 21.993], [5.693, 3.748, 20.603], [9.193, 4.936, 22.185], [0.531, 6.071, 23.822], [5.783, 4.657, 24.3], [5.779, 0.772, 25.788], [0.527, 7.314, 25.412], [0.703, 10.065, 20.47], [4.029, 7.315, 25.412], [9.52, 7.422, 21.863], [9.274, 8.459, 25.836], [5.67, 4.909, 22.23], [0.735, 6.212, 21.762], [1.934, 9.936, 15.803], [7.622, 6.604, 21.83], [0.529, 2.068, 25.406], [2.278, 6.015, 25.778], [4.033, 3.539, 24.014], [2.278, 0.768, 25.779], [0.526, 0.82, 23.822], [0.961, 7.496, 19.984], [7.422, 0.947, 21.692], [7.525, 7.315, 25.413], [0.278, 4.953, 20.191], [9.108, 3.837, 20.479], [2.278, 9.902, 24.307], [3.963, 1.581, 18.136], [3.987, 6.225, 21.69], [9.462, 7.334, 18.604], [2.147, 2.08, 21.678], [7.334, 2.85, 19.777], [2.615, 2.732, 17.104], [4.036, 0.82, 23.825], [2.278, 8.458, 25.835], [3.913, 1.154, 21.694], [2.484, 10.136, 22.253], [7.526, 0.821, 23.825], [0.531, 3.54, 24.012], [5.776, 8.462, 25.841], [2.282, 4.654, 24.3], [9.279, 6.017, 25.78], [5.781, 3.215, 25.827], [2.354, 7.515, 22.074], [7.202, 9.728, 17.056], [1.998, 4.576, 16.225], [2.359, 5.727, 18.133], [8.74, 4.586, 18.352], [9.663, 8.727, 20.231], [4.238, 0.381, 14.235], [0.58, 6.178, 16.26], [8.071, 1.56, 17.615], [7.423, 3.298, 17.716], [6.143, 5.224, 17.602], [6.826, 0.122, 19.628], [9.446, 9.273, 15.874], [6.884, 7.561, 10.084], [10.496, 1.232, 16.499], [9.645, 7.183, 15.291], [5.676, 4.379, 15.691], [7.888, 8.034, 14.092], [3.753, 1.205, 10.917], [7.517, 3.77, 15.899], [10.402, 3.073, 12.305], [0.372, 0.016, 15.081], [5.804, 2.206, 21.972], [6.104, 5.907, 14.658], [4.547, 0.045, 17.119], [10.449, 2.275, 19.652], [3.743, 7.771, 16.873], [5.534, 2.861, 17.412], [0.602, 8.639, 14.072], [3.889, 9.338, 15.724], [7.59, 6.613, 18.374], [4.321, 2.362, 19.961], [7.604, 9.686, 15.21], [9.118, 10.42, 13.751], [0.422, 5.931, 18.437], [0.545, 3.921, 17.547], [7.417, 5.356, 20.286], [0.852, 2.052, 17.981], [1.896, 8.107, 12.876]]}, "run_times": ["melt and quench of 2 cells with the learned potential PET-MAD, 64 runs (183 atoms): 2,191 to 5,471 s each on 4 vCPUs (AMD EPYC, Intel Xeon).", "r²SCAN relaxation, 128 runs (183 atoms): 156 to 1,100 s each on 16 vCPUs (AMD EPYC, Intel Xeon).", "HSE06 single point, 4 runs (183 atoms): 549 to 808 s each on 16 vCPUs (AMD EPYC)."]}